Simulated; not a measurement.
{"material": "amorphous Mg₀.₇P₀.₃O₁.₄₅ on 4H-SiC", "family": "amorphous insulators on GaN and silicon carbide", "design": {"channel": "4H-SiC", "host": "Mg", "guest": "P", "share": 0.3, "nitrogen": 0}, "what": "band alignment of amorphous Mg₀.₇P₀.₃O₁.₄₅ on 4H-SiC(0001)", "method": "The line-up is the mean of 10 stacks in r²SCAN, and the insulator's edges are the median of 6 vibrating cells in dielectric-dependent PBE0. All were quenched with the learned potential PET-MAD. The channel's edges are HSE06's, with spin–orbit coupling. The code is our DFT code, but for the channel's lattice and spin–orbit shift and the permittivity, which are VASP's. The interfaces are abrupt, with no interlayer. A stack has a gap if r²SCAN gives it over 0.3 eV at its one k-point. The others are averaged in, and the barriers are unsound if they are the majority. The optical permittivity is from r²SCAN in VASP.", "check_against_measurements": {"summary": "Barriers for holes were compared with 18 photoemission values from three groups, mostly of simple oxides on GaN. A change of insulator within one group's values was 0.63 eV off, against 1.03 eV for predicting no change, but among the metal oxides alone it was hardly better than predicting no change. Barriers for electrons failed the same check (1.6 eV off, no better than no change), and oxynitrides, the interface's own dipole and the other properties are unchecked.", "properties": {"barrier for holes": {"bar": "missed, with an error in a change of 0.63 eV, where 0.5 was allowed and predicting no change gives 1.03", "least_change_taken_as_resolved": "0.65 eV"}}, "failed": {"barrier for electrons": "an error in a change of 1.63 eV, against a bar of 0.50 and 1.60 for predicting no change"}}, "known_limit": "Against 12 measured cases on GaN and SiC, ten of this method's conduction edges were within about 0.8 eV, as often high as low. MgO's was about 3 eV too low, and that of an oxide of Al and Ti 1.5 eV too high. So a change in the barrier for electrons between insulators was no better than predicting none.", "caveats": ["By our own rule, a cell is partly crystallised if its cations' strongest Bragg peak is over half a perfect crystal's. Glassy ones have 0.15 to 0.4 of it, and some lie between.", "The hybrid's gaps of these glasses can miss those of real films by about 2 eV either way. Silica's is 9.9 eV against a measured 8.9 (Afanas'ev and Stesmans, 2000), and MgO's barriers on GaN are 2.3 eV for holes and 0.1 for electrons, against a measured 1.2 and 2.8 (Supardan and colleagues, 2019)."], "why_null": "On GaN, this method put the conduction edge about 3 eV too low for MgO, and 1.5 eV too high for an oxide of Al and Ti, so it gives no barrier for electrons for insulators like those.", "percent_of_stacks_with_a_gap": 80.0, "channel_gap_ev": 3.137, "values": {"electron_barrier_ev": null, "hole_barrier_ev": 2.89, "insulator_gap_ev": 7.62, "density_g_cm3": 2.707, "optical_permittivity": 2.442}, "standard_errors_of_sampling": {"electron_barrier_ev": null, "hole_barrier_ev": 0.218, "insulator_gap_ev": 0.081, "density_g_cm3": 0.05, "optical_permittivity": 0.027}, "partly_crystallised_but_counted_with_the_rest": {"stacks": "0 of 10", "cells_of_the_glass": "0 of 6"}, "definitions": "The barrier for holes is the channel's valence edge less the insulator's, and that for electrons is the insulator's conduction edge less the channel's. By our own rule, the glass's valence edge passes over one filled level for every 20 anions, which in oxides usually puts it 0.2 to 0.7 eV under the highest, and with nitrogen can put it further. Its conduction edge passes over up to as many empty levels that are spread over fewer than ten atoms.", "run_times": ["r²SCAN and HSE06 on the channel's crystal in our DFT code (8 atoms): 8 s on 16 vCPUs (Intel Xeon).", "melt, quench and vibrations of the glass with PET-MAD, 6 runs (115 atoms): 2,301 to 2,423 s each on 4 vCPUs (AMD EPYC).", "r²SCAN relaxation of the glass in our DFT code, 6 runs (115 atoms): 158 to 1,501 s each on 16 vCPUs (Intel Xeon).", "levels of the glass in our DFT code, once with HSE06 and twice with dielectric-dependent PBE0, 6 runs (115 atoms): 297 to 558 s each on 16 vCPUs (Intel Xeon).", "melt and quench of the insulator on the channel with PET-MAD, 10 runs (293 atoms): 1,049 to 2,236 s each on 16 vCPUs (AMD EPYC).", "r²SCAN relaxation of the stack in our DFT code, 10 runs (389 atoms): 240 to 535 s each on 16 vCPUs (Intel Xeon)."]}